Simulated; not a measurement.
{"formula": "Ti2In", "space_group": "I4/mmm", "property": "orbital make-up of the electronic states", "method": {"name": "r²SCAN, with Löwdin's projections of the states", "program": "our DFT code", "known_error": "In our tests on 61 crystals, our DFT code and VASP agreed within 0.05 eV on a centre and 1 point on a share nine times in ten, but another choice of orbitals often changes a share by 10 to 60% of itself, and typically moves a centre by 0.1 eV, or by 0.3 for an early metal's d and 0.7 for a metal's p."}, "notes": ["Our DFT code projects the states on free atoms' orbitals, made orthogonal by Löwdin's method, and our own script averages over energy, so counts and shares are approximate.", "A shell's centre is the mean energy of the middle 80% of its filled states, over all its element's atoms, and its marks are the means around their 10% and 90% points. Its count includes its share of the bonds, so a formally empty shell has one too.", "Energies are from the Fermi level, and states are counted down to −17 eV. A shell may have gaps between its marks, so its centre is a mean and needn't be a level. Weight in a distant band can pull a mark far out, and the centre too.", "Densities of states are of both spins, and are converged to about 5%, except beside narrow peaks and in dips. Those at the Fermi level are averaged over about 0.1 eV, so beside a steep edge they take in its tail.", "The rest of the states lies in shells that aren't named, such as most elements' outer s, or in no orbital, as between the atoms. Most metals' empty p shells aren't projected on, so their neighbours' counts and shares take in part of that weight.", "These states are calculated without spin–orbit coupling, which would split In 5p.", "The remaining notes are on the crystal's structure and ground state.", "r²SCAN can give a metal moments that are too large, or that the real one lacks, and can choose the wrong order."], "caution": "The crystal's structure or ground state is in some doubt; see the notes after the results.", "structure": {"cell": {"a": 3.335, "c": 10.011}, "sites": [["Ti", "4e", 0, 0, 0.3245], ["In", "2a", 0, 0, 0]], "relaxed_in": "r²SCAN", "starting_structure": "a calculated one, made by putting other elements into a structure from the Materials Project or the Crystallography Open Database and relaxing it with the learned potential PET-OMat"}, "values": {"filled_shells": {"Ti 3d": {"electrons_per_atom": 2.9, "centre_eV": -1.15, "lower_mark_eV": -3.1, "upper_mark_eV": -0.3}, "In 5s": {"electrons_per_atom": 1.2, "centre_eV": -6.05, "lower_mark_eV": -8.1, "upper_mark_eV": -2.8}, "In 5p": {"electrons_per_atom": 2.6, "centre_eV": -2.61, "lower_mark_eV": -6.0, "upper_mark_eV": -0.7}}, "states_at_the_fermi_level_per_eV_per_atom": 0.63, "mean_states_per_eV_per_atom_in_ranges_from_the_fermi_level": {"−1.5 to 0 eV": 1.18, "−0.3 to 0 eV": 0.77, "0 to 0.3 eV": 0.55, "0 to 1.5 eV": 1.05}, "shares_at_the_fermi_level_percent": {"Ti 3d": 85, "In 5p": 12, "the rest": 3}, "states_at_the_fermi_level_per_eV_per_atom_of_its_element": {"Ti 3d": 0.8, "In 5s": 0.006, "In 5p": 0.22}}, "ground_state": {"method": "r²SCAN", "program": "our DFT code", "energy_above_hull_meV_per_atom": 0, "magnetic_order": "antiferromagnetic"}, "notes_on_the_results": {"notes": ["Within 1.5 eV of the Fermi level the density of states, per eV and atom and averaged over about 0.1 eV, is highest (2.20) at −0.75 eV. It stays above half of that from −1.08 to −0.53 eV. Within 1.5 eV of the Fermi level it is lowest (0.49) at +0.25 eV.", "The remaining notes are on the crystal's structure and ground state.", "In its magnetic order, a distortion strains the crystal by up to 1.2%, which is averaged out in the structure that is given."]}, "run_times": {"this_property": ["Our DFT code, r²SCAN single point with density of states (6 atoms, 8×8×8 k-mesh, 3,150-point k-mesh for the density of states, spin-polarised): 21 s on 16 vCPUs (AMD EPYC)."]}}